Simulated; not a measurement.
{"formula": "Gd(CO3)F", "space_group": "P-62m", "property": "refractive index and optical absorption", "method": {"name": "r²SCAN by independent particles, moved to HSE06's gap, without excitons, local fields, phonons or spin–orbit coupling", "program": "dft", "known_error": "We have no test on magnets, and in our tests on 54 other crystals with direct gaps over 1.2 eV, it missed the refractive index measured below the gap by 3% on average."}, "notes": ["In a magnet one shift for all transitions is crude, and those within an ion's own shell, which colour many such crystals, are missing. r²SCAN misplaces the f levels of Gd, so the transitions from or to them are unreliable.", "The onsets share the error of HSE06's gap. In our tests on 19 crystals other than halides to which it gave over 6 eV, HSE06 missed the measured gap, mostly an edge of absorption, by 0.65 eV on average, and was usually too narrow.", "Coordinates of k are in the reciprocal axes of the conventional cell.", "The remaining notes are on the crystal's structure and ground state.", "The gap in r²SCAN is typically 20 to 30% too narrow, by our tests.", "r²SCAN can choose the wrong magnetic order, or give one to a crystal that really has none."], "caution": "The crystal's structure or ground state is in some doubt; see the notes after the results.", "structure": {"cell": {"a": 6.969, "c": 4.794}, "sites": [["Gd", "3f", 0.3243, 0, 0], ["C", "3g", 0.6033, 0, 0.5], ["O", "3g", 0.4182, 0, 0.5], ["O", "6i", 0.6902, 0, 0.2658], ["F", "1a", 0, 0, 0], ["F", "2c", "1/3", "2/3", 0]], "relaxed_in": "r²SCAN", "starting_structure": "a guess, made by putting other elements into another crystal's structure, and relaxing or resizing it with learned potentials"}, "values": {"refractive_index_at_long_wavelengths": 1.7, "electronic_permittivity": 2.88, "refractive_index_at_589_nm": 1.71, "refractive_index_at_589_nm_by_polarisation": {"across c": 1.68, "along c": 1.76}, "birefringence_at_long_wavelengths": 0.074, "birefringence_at_589_nm": 0.077, "abbe_number": 82, "onset_of_direct_absorption_at_1_per_μm_eV": 6.89, "onset_above_band_gap_eV": 0.4, "onset_of_direct_absorption_at_10_per_μm_eV": 8.56, "direct_absorption_at_589_nm_per_μm": 0, "efficiency_of_an_ideal_solar_cell_0.5_μm_thick_by_direct_absorption_percent": 0.0}, "ground_state": {"method": "r²SCAN", "program": "dft", "energy_above_hull_meV_per_atom": 5, "magnetic_order": "ferromagnetic", "kind_of_order_is_decided_in_this_method": false}, "notes_on_the_results": {"notes": ["Every transition is moved up by 2.91 eV, which makes the least direct gap 6.88 eV, as in HSE06. The band gap in HSE06 is 6.49 eV, and without phonons nothing is absorbed between the two.", "The transition across r²SCAN's least direct gap, at a point near k = (0.39, 0, 0), is weak: its Kane energy 2|p|²/m is 0.11 eV, as a mean over polarisations (0.09 across c and 0.17 along c). That is summed over the 11 transitions within about 0.03 eV of the lowest. No transition at that point up to 3.0 eV higher has a mean Kane energy of 1 eV.", "The polarisations' onsets lie close together: their spread, from where one reaches 1 per μm to where all do, is 0.03 eV.", "Up to 14 eV, the mean ε₂, smoothed by 0.1 eV, has peaks of 0.37 at 7.1 eV, 0.85 at 8.8 eV, 5.3 at 10.8 eV and 3.5 at 12.7 eV.", "The remaining notes are on the crystal's structure and ground state.", "The magnetic order is undecided, since the lowest states are too close to rank with confidence.", "The gap depends on the order: in r²SCAN and on the same k-points, another state, with opposed spins and no net moment, has a gap that is 0.05 eV wider."]}, "run_times": {"this_property": ["HSE06 single point with band energies (18 atoms, 36 k-points, bands at 3 k-points, spin-polarised): 65 s on 16 vCPUs (Intel Xeon).", "r²SCAN single point with independent-particle optics (18 atoms, 216 k-points, 165 bands, k·p interpolation between the k-points, spin-polarised): 3.3 min on 4 vCPUs (Intel Xeon).", "r²SCAN single point with independent-particle optics (18 atoms, 216 k-points, 1 k-point for the optics, 65 empty bands, spin-polarised): 3.4 min on 4 vCPUs (Intel Xeon).", "Together these used 44 vCPU-minutes."]}}